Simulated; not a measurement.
{"formula": "CaTi2O4", "space_group": "Cmcm", "property": "surface energy and band edges", "of": {"face": "(1 3 0)", "termination": "CaO, with 2 O at 0.34 Å beneath it as cut"}, "method": {"name": "r²SCAN+U (U = 1.4 eV on Ti) on a slab", "program": "dft", "known_error": "Magnets with a gap are untested, and on ten faces of other crystals ionisation energies were on average 0.8 eV too low in r²SCAN and 0.4 eV off in HSE06, and up to 1.7 and 1.1 too low. No slab in those tests had a U."}, "notes": ["The slab was started in the crystal's magnetic order, and no other was tried at the face.", "The moments are sizes, for each element's outermost atoms, however deep those lie. Each is within a sphere whose radius is about 0.4 of its atom's shortest bond, so a change in that bond at the face changes the value by that alone.", "The cut breaks 11.7 Ti–O (2.13 to 2.15 Å) and 8.8 Ca–O (2.33 to 2.39 Å) bonds per nm², for the two new faces together.", "In the slab's middle, the orbitals that have a U started from the crystal's own filling. Near its faces they went on from a thinner slab's, which had started from that too. The free atoms were slightly shaken. The outer ions' other fillings weren't searched, and one may lie lower.", "The slab is bare and stoichiometric. A learned potential (PET-OMat) chose its cut and starting positions, from which r²SCAN+U relaxed it, with its middle held. A reconstruction may have been missed.", "The remaining notes are on the crystal's structure and ground state.", "r²SCAN+U can choose the wrong magnetic order, or give one to a crystal that really has none.", "A U can give moments to a compound with one d electron that really has none, as it does the metal SrVO₃, and VO₂, whose ions really pair."], "caution": "The crystal's structure or ground state is in some doubt; see the notes after the results.", "values": {"surface_energy_J_per_m2": 1.09, "ionisation_energy_eV": 2.55, "electron_affinity_eV": 1.28, "gap_at_face_eV": 1.26, "tensile_surface_stress_averaged_over_directions_N_per_m": 2.1, "outer_atoms_move_out_from_slab_middle_A": {"O": 0.13, "Ca": -0.07}, "moment_within_spheres_of_topmost_atoms_μB": {"Ti": 0.64}, "their_moment_within_spheres_in_the_crystal_μB": {"Ti": 0.64}}, "structure": {"cell": {"a": 3.094, "b": 10.024, "c": 9.987}, "sites": [["Ca", "4c", 0, 0.1142, 0.25], ["Ti", "8f", 0, 0.368, 0.0678], ["O", "4a", 0, 0, 0], ["O", "4c", 0, 0.4408, 0.25], ["O", "8f", 0, 0.2722, 0.6072]], "relaxed_in": "r²SCAN+U (U = 1.4 eV on Ti)", "starting_structure": "a measured one from the Crystallography Open Database", "slab": {"atoms": 140, "thickness_A": 22.7, "surface_cell": {"a": 6.83, "b": 9.99, "gamma": 90.0}}}, "ground_state": {"method": "r²SCAN+U", "program": "dft", "energy_above_hull_meV_per_atom": 0, "magnetic_order": "antiferromagnetic"}, "notes_on_the_results": {"notes": ["A calculation of the band edges in HSE06 failed.", "The remaining notes are on the crystal's structure and ground state.", "Only estimates put some other structures of this formula higher, so one may still be lower. They rest on stored DFT results in the DFT code's r²SCAN+U+rVV10, shifted by a fit to the scale of the DFT code's r²SCAN+U. Only the shift depends on structures that a learned potential relaxed.", "The lowest calculated mixture of competing phases rests on the fitted energy of Ti, with which that metal's compounds are usually off by 0.1 eV for each of its atoms, and seldom by over 0.3. Alloys and other metal-rich compounds of Ti are left out in r²SCAN+U, and one of them might lower the mixture."]}, "run_times": {"this_property": ["The learned potential PET-OMat, first guess at the structure, which DFT may not use (28 atoms): 10 s on 4 vCPUs (AMD EPYC).", "The learned potential PET-OMat, screening and relaxations of candidate slabs, 4 runs: from 28 s (at most 96 atoms, 1 face) to 5.9 min (at most 200 atoms, 6 faces) on 16 vCPUs, summing to 12 min.", "r²SCAN+U relaxation in a fixed cell, 6 runs (spin-polarised): from 3.4 min (28 atoms, 48 k-points, 4 steps) to 2.1 h (84 atoms, 20 k-points, cell with vacuum, 9 steps) on 16 vCPUs (AMD EPYC), summing to 2.7 h.", "r²SCAN+U relaxation in a fixed cell, 3 runs (spin-polarised, cell with vacuum): from 34 min (140 atoms, 6 k-points, 5 steps) to 4.9 h (56 atoms, 12 k-points, 15 steps) on 32 vCPUs (AMD EPYC), summing to 6.6 h.", "r²SCAN+U single point, 11 runs (spin-polarised): from 19 s (28 atoms, 48 k-points) to 82 min (84 atoms, 30 k-points, cell with vacuum) on 16 vCPUs, summing to 2.1 h.", "r²SCAN+U single point, 2 runs (spin-polarised, cell with vacuum): 11 min (140 atoms, 9 k-points) and 37 min (196 atoms, 6 k-points) on 32 vCPUs.", "r²SCAN+U single point with band energies, 2 runs (spin-polarised, cell with vacuum): 38 min (84 atoms, 30 k-points, bands at 29 k-points) and 42 min (140 atoms, 9 k-points, bands at 17 k-points) on 32 vCPUs.", "r²SCAN+U single point with band energies (28 atoms, 24 k-points, bands at 1 k-point, spin-polarised): 34 s on 4 vCPUs (AMD EPYC).", "HSE06 single point with band energies (28 atoms, 24 k-points, bands at 1 k-point, spin-polarised): 5.9 min on 16 vCPUs (AMD EPYC).", "HSE06 single point, with its SCF unconverged, 2 runs (84 atoms, 4 k-points, spin-polarised, cell with vacuum): 12 to 17 min each on 32 vCPUs (AMD EPYC).", "HSE06 single point, with its SCF unconverged, 2 runs (56 atoms, 12 k-points, spin-polarised, cell with vacuum): 9.8 to 19 min each on 16 vCPUs (AMD EPYC).", "r²SCAN+U relaxation in a fixed cell, with its SCF unconverged (56 atoms, 12 k-points, spin-polarised, cell with vacuum): 11 min on 16 vCPUs (AMD EPYC).", "r²SCAN+U relaxation in a fixed cell, out of memory (308 atoms, 6 k-points, spin-polarised, cell with vacuum): 5.5 min on 32 vCPUs (Intel Xeon).", "Together these used 390 vCPU-hours.", "These runs were for 3 cuts of its faces together."]}}